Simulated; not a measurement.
{"formula": "KCuFeS2", "space_group": "I-4m2", "property": "electric field gradients and quadrupole couplings", "method": {"name": "r²SCAN", "program": "dft", "known_error": "In our tests on 74 crystals, none a known magnet or with a U, 83 quadrupole couplings lay typically 10% from the measured ones, but small ones can be far off, and in four salts with nearly degenerate d orbitals Fe's Mössbauer splittings were mostly 1.6 to 3 times too large."}, "notes": ["The gradients are for atoms at rest. Vzz is the tensor's principal value of largest size. A coupling is the size of eQVzz/h, for the isotope's tabulated quadrupole moment Q (Stone, IAEA, INDC(NDS)-0833, 2021).", "The gradients are those of the magnetic state, whose order, uneven filling of the orbitals or slight distortion can give a site a gradient or an asymmetry that the structure's symmetry forbids. Where it makes a site's atoms differ, the largest is given. An NQR line leaves out the hyperfine field of that order, which would split it.", "The remaining notes are on the crystal's structure and ground state.", "r²SCAN's large moments can open a gap in a chalcogenide or pnictide of Fe, Co or Ni that is really a metal, as FeSe is, though a real gap may also be over twice as wide.", "r²SCAN can choose the wrong magnetic order, or give one to a crystal that really has none."], "caution": "The crystal's structure or ground state is in some doubt; see the notes after the results.", "values": {"sites": {"K": {"Vzz_1e21_V_per_m2": -0.48, "asymmetry": 0.26, "isotope": "39K", "quadrupole_coupling_size_MHz": 0.693, "highest_NQR_line_MHz": 0.35}, "Cu": {"Vzz_1e21_V_per_m2": 1.72, "asymmetry": 0.04, "Vzz_axis": "along c", "isotope": "63Cu", "quadrupole_coupling_size_MHz": 9.15, "highest_NQR_line_MHz": 4.58}, "Fe": {"Vzz_1e21_V_per_m2": -13.8, "asymmetry": 0.12}, "S": {"Vzz_1e21_V_per_m2": 3.07, "asymmetry": 0.22, "isotope": "33S", "quadrupole_coupling_size_MHz": 5.15, "highest_NQR_line_MHz": 2.6}}}, "structure": {"cell": {"a": 3.897, "c": 13.057}, "sites": [["K", "2a", 0, 0, 0], ["Cu", "2c", 0, 0.5, 0.25], ["Fe", "2d", 0, 0.5, 0.75], ["S", "4e", 0, 0, 0.3514]], "relaxed_in": "r²SCAN", "starting_structure": "a calculated one from the Alexandria database"}, "ground_state": {"method": "r²SCAN", "program": "dft", "energy_above_hull_meV_per_atom": 50, "magnetic_order": "antiferromagnetic"}, "notes_on_the_results": {"notes": ["By Löwdin's projections, Cu's d orbitals hold 9.79 electrons, and dxy + dx²−y² − (dxz + dyz)/2 − dz² is 0.00, with z along the axis of Vzz. These counts move charge from anions to cations, so they compare only between sites with like neighbours, and to about 0.03 electron. A positive imbalance makes Vzz more positive, but uneven p orbitals, which aren't counted, often outweigh it.", "The remaining notes are on the crystal's structure and ground state.", "In its magnetic order, a distortion strains the crystal by up to 0.3%, which is averaged out in the structure that is given."]}, "run_times": {"this_property": ["r²SCAN single point with electric field gradients (10 atoms, 288 k-points, spin-polarised): 32 s on 16 vCPUs (AMD EPYC).", "r²SCAN single point (10 atoms, 288 k-points, spin-polarised): 37 s on 16 vCPUs (AMD EPYC).", "Together these used 18 vCPU-minutes."]}}